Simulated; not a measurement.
{"series": "Binding of NO₃⁻, to give Cu(I) with n × nitrate, at a net charge of +1 − n", "what_changes": "the number of ligands, n", "about": "These values are gathered from the members' own records, and the series may have further members that aren't given here. A pair of members is compared in the methods that have both. The methods disagree on it if two put it in opposite orders, each by more than any stated margin, and it's otherwise too close to tell if one is within that margin. Signs are counted likewise. A percentage is null where the mean size is within the margin. Agreement between methods doesn't show that they're right.", "quantities": [{"quantity": "log₁₀ K of binding, with 12 outer waters", "methods_and_checks": ["Single points in def2-TZVPD and SMD water, with any CCSD(T) in a local approximation (DLPNO) and near its basis limit, on B3LYP-D4's structures and vibrations of the lowest forms that a learned potential proposed, at 25 °C. Any CCSD(T) has ωB97M-V's outer waters. All methods share their arrangements, which scatter by about 6 kJ/mol a solute, so small differences between members may be chance. Against 553 binding constants that were measured, or follow from measured constants, ωB97M-V's values with 12 outer waters were 2.5 powers of ten off on average (50% of their mean size), with a mean error of +1.8. The other methods' average misses were: PBE0-D3(BJ) 3.3, r²SCAN-D4 2.9, CCSD(T) 2.5 (on 131). Between like-charged cases that differ only in the ion or the ligand, the 2741 changes were off by 67% of their measured mean size, and 92% of the 1754 of a power of ten or more had the right sign. Within one oxidation state, the 2708 changes were off by 67% of their measured mean size, and 92% of the 1736 of a power of ten or more had the right sign. The check of ωB97M-V, whose marks were 2 powers of ten, 50% and 85%, was missed."], "members": [{"member": "n = 1", "note": "[Cu(H₂O)₄]⁺ + NO₃⁻ ⇌ [Cu(NO₃)(H₂O)₃] + H₂O.", "ωB97M-V": 0.1, "PBE0-D3(BJ)": 0.0, "r²SCAN-D4": 1.8, "CCSD(T)": 0.5}, {"member": "n = 2", "note": "[Cu(NO₃)(H₂O)₃] + NO₃⁻ ⇌ [Cu(NO₃)₂(H₂O)₂]⁻ + H₂O.", "ωB97M-V": 0.2, "PBE0-D3(BJ)": 0.6, "r²SCAN-D4": 0.0, "CCSD(T)": 0.3}, {"member": "n = 3", "note": "[Cu(NO₃)₂(H₂O)₂]⁻ + NO₃⁻ ⇌ [Cu(NO₃)₃(H₂O)]²⁻ + H₂O.", "ωB97M-V": -0.8, "PBE0-D3(BJ)": -0.4, "r²SCAN-D4": 0.8}], "agreement": {"margin": 0.5, "all methods": {"on_each_member's_sign": {"agree": 0, "disagree": 1, "too_close_to_tell": 2}, "on_each_pair's_order": {"agree": 0, "disagree": 2, "too_close_to_tell": 1}}, "PBE0-D3(BJ) against ωB97M-V": {"on_each_member's_sign": {"agree": 0, "disagree": 0, "too_close_to_tell": 3}, "on_each_pair's_order": {"agree": 1, "disagree": 0, "too_close_to_tell": 2}, "mean_difference": 0.233, "mean_absolute_difference_as_percent_of_the_mean_size": null, "mean_absolute_difference_in_changes_between_members_as_percent_of_their_mean_size": 50.0}, "r²SCAN-D4 against ωB97M-V": {"on_each_member's_sign": {"agree": 0, "disagree": 1, "too_close_to_tell": 2}, "on_each_pair's_order": {"agree": 1, "disagree": 1, "too_close_to_tell": 1}, "mean_difference": 1.03, "mean_absolute_difference_as_percent_of_the_mean_size": null, "mean_absolute_difference_in_changes_between_members_as_percent_of_their_mean_size": 190.0}, "CCSD(T) against ωB97M-V": {"on_each_member's_sign": {"agree": 0, "disagree": 0, "too_close_to_tell": 2}, "on_each_pair's_order": {"agree": 0, "disagree": 0, "too_close_to_tell": 1}, "mean_difference": 0.25, "mean_absolute_difference_as_percent_of_the_mean_size": null, "mean_absolute_difference_in_changes_between_members_as_percent_of_their_mean_size": null}}}, {"quantity": "log₁₀ K of binding, with no outer waters", "methods_and_checks": ["Single points in def2-TZVPD and SMD water, with any CCSD(T) in a local approximation (DLPNO) and near its basis limit, on B3LYP-D4's structures and vibrations of the lowest forms that a learned potential proposed, at 25 °C. Each species' form was chosen by ωB97M-V, allowing for outer waters, and so needn't be its lowest without them, or in another method. Against 553 binding constants that were measured, or follow from measured constants, ωB97M-V's values with no outer waters were 9.3 powers of ten off on average (185% of their mean size), with a mean error of +9.3. The other methods' average misses were: PBE0-D3(BJ) 10.0, r²SCAN-D4 10.1, LC-ωPBE-D3(BJ) 10.4, CCSD(T) 9.1 (on 188). Between like-charged cases that differ only in the ion or the ligand, the 2741 changes were off by 121% of their measured mean size, and 93% of the 1754 of a power of ten or more had the right sign. Within one oxidation state, the 2708 changes were off by 120% of their measured mean size, and 93% of the 1736 of a power of ten or more had the right sign. The check of ωB97M-V, whose marks were 2 powers of ten, 50% and 85%, was missed."], "members": [{"member": "n = 1", "note": "[Cu(H₂O)₄]⁺ + NO₃⁻ ⇌ [Cu(NO₃)(H₂O)₃] + H₂O.", "ωB97M-V": 0.7, "PBE0-D3(BJ)": 1.0, "r²SCAN-D4": 2.3, "LC-ωPBE-D3(BJ)": 0.5, "CCSD(T)": 1.1}, {"member": "n = 2", "note": "[Cu(NO₃)(H₂O)₃] + NO₃⁻ ⇌ [Cu(NO₃)₂(H₂O)₂]⁻ + H₂O.", "ωB97M-V": 0.0, "PBE0-D3(BJ)": 0.3, "r²SCAN-D4": 1.7, "LC-ωPBE-D3(BJ)": -0.3, "CCSD(T)": 0.1}, {"member": "n = 3", "note": "[Cu(NO₃)₂(H₂O)₂]⁻ + NO₃⁻ ⇌ [Cu(NO₃)₃]²⁻ + 2 H₂O.", "ωB97M-V": 0.5, "PBE0-D3(BJ)": -0.1, "r²SCAN-D4": 1.0, "LC-ωPBE-D3(BJ)": 0.9, "CCSD(T)": 1.5}], "agreement": {"margin": 0.5, "all methods": {"on_each_member's_sign": {"agree": 0, "disagree": 0, "too_close_to_tell": 3}, "on_each_pair's_order": {"agree": 1, "disagree": 1, "too_close_to_tell": 1}}, "PBE0-D3(BJ) against ωB97M-V": {"on_each_member's_sign": {"agree": 1, "disagree": 0, "too_close_to_tell": 2}, "on_each_pair's_order": {"agree": 1, "disagree": 0, "too_close_to_tell": 2}, "mean_difference": 0.0, "mean_absolute_difference_as_percent_of_the_mean_size": null, "mean_absolute_difference_in_changes_between_members_as_percent_of_their_mean_size": null}, "r²SCAN-D4 against ωB97M-V": {"on_each_member's_sign": {"agree": 1, "disagree": 0, "too_close_to_tell": 2}, "on_each_pair's_order": {"agree": 1, "disagree": 0, "too_close_to_tell": 2}, "mean_difference": 1.27, "mean_absolute_difference_as_percent_of_the_mean_size": null, "mean_absolute_difference_in_changes_between_members_as_percent_of_their_mean_size": null}, "LC-ωPBE-D3(BJ) against ωB97M-V": {"on_each_member's_sign": {"agree": 0, "disagree": 0, "too_close_to_tell": 3}, "on_each_pair's_order": {"agree": 1, "disagree": 0, "too_close_to_tell": 2}, "mean_difference": -0.0333, "mean_absolute_difference_as_percent_of_the_mean_size": null, "mean_absolute_difference_in_changes_between_members_as_percent_of_their_mean_size": null}, "CCSD(T) against ωB97M-V": {"on_each_member's_sign": {"agree": 1, "disagree": 0, "too_close_to_tell": 2}, "on_each_pair's_order": {"agree": 1, "disagree": 0, "too_close_to_tell": 2}, "mean_difference": 0.5, "mean_absolute_difference_as_percent_of_the_mean_size": null, "mean_absolute_difference_in_changes_between_members_as_percent_of_their_mean_size": null}}}, {"quantity": "the product's shortest bond from the centre to that ligand, in Å", "methods_and_checks": ["B3LYP-D4 in C-PCM water, with no outer waters. Each species' form was chosen by ωB97M-V, allowing for outer waters, and so needn't be its lowest without them, or in another method."], "members": [{"member": "n = 1", "note": "In [Cu(NO₃)(H₂O)₃].", "B3LYP-D4": 2.151}, {"member": "n = 2", "note": "In [Cu(NO₃)₂(H₂O)₂]⁻.", "B3LYP-D4": 2.113}, {"member": "n = 3", "note": "In [Cu(NO₃)₃]²⁻.", "B3LYP-D4": 2.001}]}]}